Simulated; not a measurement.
{"formula": "SrNi2Fe(PO4)3", "space_group": "Imma", "property": "Bader charges", "method": {"name": "r²SCAN+U (U = 2.4 eV on Ni and 2.5 eV on Fe), with Bader's analysis of the density", "program": "our DFT code", "known_error": "In our tests on over 100 crystals, our DFT code's and VASP's mean charges of an element differed by 0.01 e in the median, and by about 0.3 e at most, in perchlorates, where our DFT code's match a calculation with all the electrons."}, "notes": ["Sites are numbered by element in the order of the structure's list, and are given only where an element's atoms differ by 0.05 e or more.", "A Bader charge is not an oxidation state: in a salt it's usually smaller, and in an alloy it also counts how the atoms share the space.", "Our own script averages the atoms' charges, and gives any maximum of the density on a bond between two like atoms of a non-metal or metalloid to those atoms.", "The remaining notes are on the crystal's structure and ground state.", "In our tests on oxides, the gap in r²SCAN with a U missed measured ones by 0.5 eV on average, and was about as often too wide as too narrow.", "r²SCAN+U can choose the wrong magnetic order, or give one to a crystal that really has none."], "values": {"mean_charges_e": {"Sr": 1.72, "Ni": 1.41, "Fe": 2.04, "P": 3.87, "O": -1.52}, "charges_of_unlike_sites_e": {"O1": -1.54, "O2": -1.52, "O3": -1.48, "O4": -1.54}, "mean_basin_volumes_Å3": {"Sr": 17.9, "Ni": 8.9, "Fe": 7.5, "P": 2.8, "O": 14.1}}, "structure": {"cell": {"a": 10.401, "b": 13.163, "c": 6.519}, "sites": [["Sr", "4e", 0, 0.25, 0.4086], ["Ni", "8g", 0.25, 0.6335, 0.25], ["Fe", "4a", 0, 0, 0], ["P", "4e", 0, 0.25, 0.9135], ["P", "8g", 0.25, 0.0714, 0.25], ["O", "8h", 0, 0.1558, 0.0505], ["O", "8i", 0.118, 0.25, 0.7682], ["O", "16j", 0.1383, 0.0066, 0.7935], ["O", "16j", 0.2112, 0.1356, 0.4339]], "relaxed_in": "r²SCAN+U (U = 2.4 eV on Ni and 2.5 eV on Fe)", "starting_structure": "a calculated one from the Materials Project"}, "ground_state": {"method": "r²SCAN+U", "program": "our DFT code", "energy_above_hull_meV_per_atom": 0, "magnetic_order": "antiferromagnetic"}, "run_times": {"this_property": ["Our DFT code, r²SCAN+U single point with Bader charges (76 atoms, 48 k-points, spin-polarised): 5.0 min on 16 vCPUs (AMD EPYC)."]}}